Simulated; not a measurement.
{"formula": "Ca2LaPaSe6", "space_group": "R3", "property": "band gap", "method": {"name": "HSE06, without phonons or spin–orbit coupling, but for the values that name the coupling", "program": "dft", "known_error": "In our three tests on gaps that end in an empty f level, HSE06 without spin–orbit coupling lay 0 to 1.1 eV above the measured optical gap."}, "notes": ["HSE06's band edges were sought on its k-mesh, at points where the ground state's bands lie at or near their edges, and where its own levels pointed to a narrower gap. So a place that symmetry doesn't fix is usually taken from those bands, and is only rough.", "The change that spin–orbit coupling makes to the gap is from HSE06 made self-consistent with it.", "Coordinates of k are in the reciprocal axes of the conventional cell.", "The remaining notes are on the crystal's structure and ground state.", "Few compounds of Pa have been made, so a missing competing phase is likelier than usual."], "values": {"band_gap_eV": 2.86, "gap_type": "indirect, but nearly direct", "valence_top_at": "near k = (0.65, −0.4, 0.2)", "conduction_bottom_at": "zone-boundary point k = (0.5, 0, 0.5)", "least_direct_gap_eV": 2.87, "least_direct_gap_at": "zone-boundary point k = (0.5, 0, 0.5)", "band_gap_with_spin_orbit_eV": 2.63, "gap_type_with_spin_orbit": "direct, or nearly so", "least_direct_gap_with_spin_orbit_eV": 2.63}, "structure": {"cell": {"a": 7.329, "c": 19.542}, "sites": [["Ca", "3a", 0, 0, 0], ["Ca", "3a", 0, 0, 0.4911], ["La", "3a", 0, 0, 0.2001], ["Pa", "3a", 0, 0, 0.6906], ["Se", "9b", 0.0067, 0.7111, 0.5997], ["Se", "9b", 0.0356, 0.3385, 0.7648]], "relaxed_in": "r²SCAN+rVV10", "starting_structure": "a calculated one from the Alexandria database"}, "ground_state": {"method": "r²SCAN+rVV10", "program": "dft", "energy_above_hull_meV_per_atom": 87, "band_gap_eV": 1.92, "band_gap_with_spin_orbit_eV": 1.72, "magnetic_order": "none"}, "run_times": {"this_property": ["HSE06 single point with band energies, 2 runs (10 atoms): 72 s (16 k-points, bands at 4 k-points) and 2.0 min (50 k-points, bands at 3 k-points) on 16 vCPUs (Intel Xeon).", "HSE06+SOC single point with band energies (10 atoms, 16 k-points, bands at 4 k-points): 7.7 min on 16 vCPUs (Intel Xeon).", "Together these used 2.9 vCPU-hours."]}}